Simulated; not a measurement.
{"formula": "Bi14O16(SeO4)5", "space_group": "C2", "property": "Seebeck coefficient against doping and temperature", "of": {"carriers": "holes"}, "method": {"name": "Boltzmann equation at a constant relaxation time, on r²SCAN's bands with spin–orbit coupling", "program": "The DFT code and BoltzTraP2 26.3.1", "known_error": "In our only tests with gaps over 1 eV in r²SCAN, on three oxides and TiCoSb, whose gaps reach 2.2 eV, it fell short of all 14 measured coefficients, typically by a third. Our checks add no k-points between the lines that a note describes, so a value can occasionally be off by several times what they show, above all where many bands cross near an edge, as in a supercell."}, "notes": ["Each mass is that of one parabolic band with as many holes and the same conductivity or Seebeck coefficient.", "The values without an axis are for grains of all orientations side by side. In so low a symmetry the axes are the conductivity's principal ones, which are found anew at each doping and temperature.", "While one sign of carrier conducts, the coefficient depends on how the relaxation time changes with energy, and not on its length. The second set of values has scattering in proportion to the density of states, which in doped crystals missed measurements by more, nearly always falling short, and sometimes had the wrong sign.", "The highest power factor is sought among the dopings of 10¹⁷ to 10²¹ per cm³ that give the coefficient the carriers' own sign, and leave the Fermi level within 0.5 eV of the gap.", "Doping only moves the Fermi level in the static crystal's bands, which is crude at 10²¹ per cm³. Phonon drag and polarons are left out, and whether the crystal can be so doped or so heated isn't calculated.", "The remaining notes are on the crystal's structure and ground state.", "With spin–orbit coupling a gap in r²SCAN is usually too narrow, so it needn't be nearer the real one than the gap without."], "caution": "Some of these results are doubtful; see the notes after them.", "values": {"net_doping_per_cm3": [1e+18, 1e+19, 1e+20, 1e+21], "seebeck_coefficient_microvolt_per_K": {"300 K": [648, 450, 255, 87], "600 K": [738, 540, 343, 154], "900 K": [786, 587, 389, 196]}, "seebeck_coefficient_with_scattering_by_density_of_states_microvolt_per_K": {"300 K": [601, 402, 203, 10], "600 K": [685, 486, 288, 96], "900 K": [741, 542, 345, 153]}, "seebeck_coefficient_by_axis_microvolt_per_K": {"best conducting": {"300 K": [624, 426, 229, 52], "600 K": [709, 511, 313, 122], "900 K": [758, 560, 362, 168]}, "second": {"300 K": [672, 474, 278, 105], "600 K": [753, 554, 356, 164], "900 K": [792, 594, 396, null]}, "third": {"300 K": [null, null, null, null], "600 K": [null, null, null, null], "900 K": [null, null, null, null]}}, "conductivity_over_relaxation_time_1e18_per_ohm_m_s": {"300 K": [0.0048, 0.047, 0.44, null], "600 K": [0.0022, 0.022, null, null], "900 K": [null, null, null, null]}, "conductivity_over_relaxation_time_by_axis_1e18_per_ohm_m_s": {"best conducting": {"300 K": [0.0096, 0.095, 0.88, 4.2], "600 K": [0.0036, 0.036, 0.34, 2.4], "900 K": [0.002, 0.02, 0.2, 1.6]}, "second": {"300 K": [0.0036, 0.036, 0.35, 2.5], "600 K": [0.002, 0.02, 0.19, 1.6], "900 K": [0.0013, 0.013, 0.13, null]}, "third": {"300 K": [null, null, null, null], "600 K": [null, null, null, null], "900 K": [null, null, null, null]}}, "fermi_level_below_the_valence_band_top_eV": {"300 K": [-0.15, -0.09, -0.03, 0.05], "600 K": [-0.36, -0.24, -0.12, 0.01], "900 K": [-0.59, -0.41, -0.23, -0.04]}, "conductivity_mass_in_electron_masses": {"300 K": [5.9, 6.0, 6.3, null], "600 K": [13, 13, null, null], "900 K": [null, null, null, null]}, "seebeck_mass_in_electron_masses": {"300 K": [3.3, 3.3, 3.3, 3.1], "600 K": [3.3, 3.3, 3.3, 3.2], "900 K": [3.2, 3.2, 3.2, 3.1]}, "highest_power_factor_over_relaxation_time_1e10_W_per_m_K2_s": {"300 K": null, "600 K": null, "900 K": null}, "doping_at_that_power_factor_per_cm3": {"300 K": null, "600 K": null, "900 K": null}, "seebeck_coefficient_at_that_power_factor_microvolt_per_K": {"300 K": null, "600 K": null, "900 K": null}, "gap_of_these_bands_eV": 2.67}, "structure": {"cell": {"a": 35.095, "b": 5.72, "c": 8.316, "beta": 101.44}, "sites": [["Bi", "4c", 0.0262, 0.0028, 0.3217], ["Bi", "4c", 0.0513, 0.499, 0.6129], ["Bi", "4c", 0.1021, 0.4945, 0.2621], ["Bi", "4c", 0.1314, 0.9895, 0.5538], ["Bi", "4c", 0.1788, 0.0031, 0.2172], ["Bi", "4c", 0.2107, 0.5707, 0.5323], ["Bi", "4c", 0.2441, 0, 0.8178], ["Se", "2a", 0, 0.4949, 0], ["Se", "4c", 0.0796, 0.0038, 0.938], ["Se", "4c", 0.1682, 0.5238, 0.893], ["O", "2b", 0, 0.2317, 0.5], ["O", "2b", 0, 0.7249, 0.5], ["O", "4c", 0.0132, 0.3366, 0.8538], ["O", "4c", 0.0356, 0.6575, 0.1016], ["O", "4c", 0.0443, 0.8658, 0.8116], ["O", "4c", 0.0669, 0.1319, 0.0991], ["O", "4c", 0.0732, 0.2731, 0.4307], ["O", "4c", 0.0778, 0.7592, 0.4444], ["O", "4c", 0.0967, 0.1939, 0.823], ["O", "4c", 0.1139, 0.8183, 0.0203], ["O", "4c", 0.1344, 0.5819, 0.7304], ["O", "4c", 0.1479, 0.2227, 0.3695], ["O", "4c", 0.1519, 0.7395, 0.3828], ["O", "4c", 0.1575, 0.4089, 0.0602], ["O", "4c", 0.1938, 0.7643, 0.9525], ["O", "4c", 0.1997, 0.9244, 0.6181], ["O", "4c", 0.1992, 0.3426, 0.8296], ["O", "4c", 0.2295, 0.7376, 0.3308], ["O", "4c", 0.232, 0.2197, 0.3066]], "relaxed_in": "r²SCAN", "starting_structure": "a guess, made by putting other elements into another crystal's structure, and relaxing or resizing it with learned potentials"}, "ground_state": {"method": "r²SCAN", "program": "dft", "energy_above_hull_meV_per_atom": 0, "magnetic_order": "none"}, "notes_on_the_results": {"notes": ["The holes are so heavy that they may hop rather than move in bands, which the calculation assumes.", "The bands have a gap of 2.67 eV, against a gap of 3.06 eV without spin–orbit coupling.", "The sums count the calculated bands' states within 1.2 eV of the band edges, with BoltzTraP2's limit on the Fermi function's argument (fd._FD_XMAX) set to 60. For the second set, our script finds the mean squared velocity at each energy in bins of 0.005 meV, on up to eight randomly shifted k-meshes.", "BoltzTraP2 interpolated the bands from 350 k-points that symmetry leaves distinct, and misses further points near the edges by about 1 meV. The crystal's lattice planes lie up to 17.2 Å apart, so each k-point near a band edge was put on a line of 16 across the zone, at right angles to those planes. As a check, the sums were repeated with lines of half as many, and with a Fourier series that is smoother from one line to the next, each time with other random shifts. That changes the given tables of Seebeck coefficients and conductivities by 5% or less, with a coefficient's size taken as at least 86 μV/K and at most 500. Any that it changes by over 5%, or doesn't give, is null, as is an axis's coefficient wherever its conductivity is. So is any mass or power factor that rests on one, or itself changes by over 10%, or whose best doping isn't settled.", "The remaining notes are on the crystal's structure and ground state.", "The ground state's band edges weren't searched for again with spin–orbit coupling, so its gap with that may be too wide.", "Without spin–orbit coupling, a wide gap in r²SCAN of an oxide of Bi is typically within about 10% of the measured edge of absorption."]}, "run_times": {"this_property": ["r²SCAN+SOC single point with band energies, 3 runs (55 atoms, 15 k-points): from 3.2 min (bands at 20 k-points) to 15 min (bands at 66 k-points) on 16 vCPUs (Intel Xeon), summing to 22 min.", "r²SCAN+SOC single point with band energies, 4 runs (55 atoms, 15 k-points, bands at 71 k-points): 7.8 to 37 min each on 16 vCPUs (Intel Xeon), summing to 65 min.", "BoltzTraP2, band interpolation and Boltzmann transport, 3 runs (55 atoms, 70 bands): from 70 s (180 irreducible k-points) to 1.7 min (350 irreducible k-points) on 4 vCPUs (Intel Xeon), summing to 4.4 min.", "Together these used 23 vCPU-hours."]}}